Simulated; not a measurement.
{"formula": "LaCoPdP2", "space_group": "P4/nmm", "property": "band gap", "method": {"name": "HSE06, without phonons or spin–orbit coupling", "program": "dft", "known_error": "In our tests HSE06 closed several narrow gaps, of up to 0.3 eV, and an optical one of 0.75 eV. A zero can also be false where the real crystal has a lower symmetry."}, "values": {"band_gap_eV": 0.0}, "structure": {"origin_choice": 2, "cell": {"a": 4.159, "c": 9.4}, "sites": [["La", "2c", 0.25, 0.25, 0.2615], ["Co", "2c", 0.25, 0.25, 0.6016], ["Pd", "2a", 0.75, 0.25, 0], ["P", "2b", 0.75, 0.25, 0.5], ["P", "2c", 0.25, 0.25, 0.8444]], "relaxed_in": "r²SCAN", "starting_structure": "a guess, made by putting other elements into another crystal's structure, and relaxing or resizing it with learned potentials"}, "ground_state": {"method": "r²SCAN", "program": "dft", "energy_above_hull_meV_per_atom": 0, "band_gap_eV": 0.0, "magnetic_order": "none"}, "run_times": {"this_property": ["HSE06 single point with band energies (10 atoms, 147 k-points, bands at 9 k-points): 66 s on 16 vCPUs (Intel Xeon)."]}}